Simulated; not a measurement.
{"formula": "CrPd6Pt2", "space_group": "P-1", "property": "magnetic moments under pressure", "method": {"name": "r²SCAN, from cells of slightly less and more volume with the shape and atoms relaxed, at 0 K", "program": "dft", "known_error": "In our tests of r²SCAN on three strongly magnetic metals, the net moment's fall with pressure was within 12% of the measured one in two of them, but three times too small in YFe₂, and in 29 crystals whose d ln m/d ln V was 1 or more, another meta-GGA found no magnetic order in half, and typically differed by a factor of two in the rest."}, "notes": ["The values leave out spin–orbit coupling.", "The remaining notes are on the crystal's structure and ground state.", "r²SCAN puts the magnetic metals Cr, Fe and Co too low in energy beside many of their compounds, so one that has been made can seem unstable, most of all where that element is among its competing phases.", "r²SCAN can give a metal moments that are too large, or that the real one lacks, and can choose the wrong order."], "structure": {"cell": {"a": 4.773, "b": 4.761, "c": 6.204, "alpha": 75.05, "beta": 83.01, "gamma": 80.12}, "sites": [["Cr", "1a", 0, 0, 0], ["Pd", "2i", 0.1106, 0.5567, 0.7787], ["Pd", "2i", 0.2232, 0.1116, 0.5551], ["Pd", "2i", 0.33, 0.6681, 0.3287], ["Pt", "2i", 0.4456, 0.219, 0.1072]], "relaxed_in": "r²SCAN", "starting_structure": "a calculated one from the Alexandria database"}, "values": {"log_moment_slope_with_log_volume": 0.77, "hydrostatic_bulk_modulus_GPa": 195}, "ground_state": {"method": "r²SCAN", "program": "dft", "energy_above_hull_meV_per_atom": 21, "magnetic_order": "antiferromagnetic"}, "notes_on_the_results": {"notes": ["With 2% less and more volume (steps of 0.02 in ln V), and the shape and atoms relaxed, in the same magnetic order, the pressure changes by +4.11 and −3.69 GPa, which is a bulk modulus of 195 GPa. Each 1% of volume changes a by 0.33%, b by 0.32% and c by 0.36%, and the angles too.", "The integral of the spin density's size, which is 0.46 μB per atom, changes by −1.58% when squeezed and by +1.51% when stretched, so d ln m/d ln V is 0.77."]}, "run_times": {"this_property": ["r²SCAN relaxation in a fixed cell, 9 runs (18 atoms, 336 k-points, spin-polarised): from 88 s (1 step) to 4.2 min (3 steps) on 16 vCPUs, summing to 20 min."]}}